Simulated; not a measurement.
{"formula": "AgBi2F11", "space_group": "Ibam", "property": "orbital make-up of the electronic states", "method": {"name": "r²SCAN, with Löwdin's projections of the states", "program": "our DFT code", "known_error": "In our tests on 61 crystals, our DFT code and VASP agreed within 0.05 eV on a centre and 1 point on a share nine times in ten, but another choice of orbitals often changes a share by 10 to 60% of itself, and typically moves a centre by 0.1 eV, or by 0.3 for an early metal's d and 0.7 for a metal's p."}, "notes": ["Our DFT code projects the states on free atoms' orbitals, made orthogonal by Löwdin's method, and our own script averages over energy, so counts and shares are approximate.", "A shell's centre is the mean energy of the middle 80% of its filled states, over all its element's atoms, and its marks are the means around their 10% and 90% points. Its count includes its share of the bonds, so a formally empty shell has one too.", "What a shell has below the lowest energy that is counted, as in the 2s bands of N, O and F, is left out, so its count can be short.", "Energies are from the Fermi level, and states are counted down to −12 eV, or −17 for Bi 6s. A shell may have gaps between its marks, so its centre is a mean and needn't be a level. Weight in a distant band can pull a mark far out, and the centre too.", "Densities of states are of both spins, and are converged to about 5%, except beside narrow peaks and in dips. Those at the Fermi level are averaged over about 0.1 eV, so beside a steep edge they take in its tail.", "The rest of the states lies in shells that aren't named, such as most elements' outer s, or in no orbital, as between the atoms. Most metals' empty p shells aren't projected on, so their neighbours' counts and shares take in part of that weight.", "These states are calculated without spin–orbit coupling, which would split Bi 6p.", "The remaining notes are on the crystal's structure and ground state.", "r²SCAN puts Cu's and Ag's filled d levels too high, so such a compound's gap is typically 1 to 2 eV too narrow, and can close."], "structure": {"cell": {"a": 8.09, "b": 10.131, "c": 10.717}, "sites": [["Ag", "4a", 0, 0, 0.25], ["Bi", "8j", 0.1361, 0.315, 0], ["F", "4d", 0.5, 0, 0], ["F", "8j", 0.1335, 0.7106, 0], ["F", "16k", 0.0924, 0.1787, 0.1353], ["F", "16k", 0.2508, 0.4194, 0.1353]], "relaxed_in": "r²SCAN", "starting_structure": "a calculated one from the Alexandria database"}, "values": {"filled_shells": {"Ag 4d": {"electrons_per_atom": 9.6, "centre_eV": -0.75, "lower_mark_eV": -3.2, "upper_mark_eV": -0.2}, "Bi 6s": {"electrons_per_atom": 1.1, "centre_eV": -9.43, "lower_mark_eV": -10.3, "upper_mark_eV": -4.3}, "Bi 6p": {"electrons_per_atom": 0.8, "centre_eV": -5.08, "lower_mark_eV": -6.2, "upper_mark_eV": -3.0}, "F 2p": {"electrons_per_atom": 5.6, "centre_eV": -3.04, "lower_mark_eV": -5.3, "upper_mark_eV": -1.9}}, "states_at_the_fermi_level_per_eV_per_atom": null, "mean_states_per_eV_per_atom_in_ranges_from_the_fermi_level": {"−1.5 to 0 eV": 0.48, "−0.3 to 0 eV": 0.6, "0 to 0.3 eV": 0.041, "0 to 1.5 eV": 0.085}, "shares_at_the_fermi_level_percent": {"Ag 4d": 69, "F 2p": 25, "Bi 6s": 3, "the rest": 3}, "states_at_the_fermi_level_per_eV_per_atom_of_its_element": null}, "ground_state": {"method": "r²SCAN", "program": "our DFT code", "energy_above_hull_meV_per_atom": 49, "magnetic_order": "none"}, "notes_on_the_results": {"notes": ["No value is given for the states at the Fermi level, since the states vary too steeply with energy there for an average to describe them.", "Within 1.5 eV of the Fermi level the density of states, per eV and atom and averaged over about 0.1 eV, is highest (0.96) at −0.35 eV. It stays above half of that from −0.93 to −0.12 eV. Unaveraged, it is under 0.002, as in a gap or a very light band, from about −1.56 to −1.01 eV."]}, "run_times": {"this_property": ["Our DFT code, r²SCAN single point with density of states (28 atoms, 6×6×6 k-mesh, 10×10×10 k-mesh for the density of states): 4.2 min on 16 vCPUs (Intel Xeon)."]}}